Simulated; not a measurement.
{"formula": "Mo3Cr", "space_group": "Cmmm", "property": "relaxed structure and formation energy", "method": {"name": "r²SCAN", "program": "dft", "known_error": "On magnetic metals in our tests, it missed measured formation enthalpies by 0.08 eV per atom and volumes by 2% on average. Its competing phases and elements may have used any of our builds. Put on one zero, their energies agreed within 0.13 meV per atom in nine of ten, but about one magnetic run in fifty ended in another state."}, "notes": ["A learned potential took the relaxation's first steps, and DFT finished it. No distortion of lower symmetry was looked for, except any that an order of spins or orbitals brings, so the crystal may be unstable against one.", "The hull is built from a list of measured and predicted phases of these elements, in the same method. Most of those were relaxed by a learned potential and then loosely by DFT, which in a few left the potential's cell as it was.", "In our tests the cohesive energies of 22 transition metals missed by 0.4 eV per atom on average, and a compound carries its elements' errors in proportion.", "The states at the Fermi level are averaged over about 0.1 eV.", "A label such as Mo1 counts that element's sites, in the structure's order.", "The formation energy is relative to bcc Mo and antiferromagnetic bcc Cr.", "Our list of phases has no other structure of this formula, so none was compared.", "r²SCAN puts the magnetic metals Cr, Fe and Co too low in energy beside many of their compounds, so one that has been made can seem unstable, most of all where that element is among its competing phases. In our tests, the formation energies of CoSb, Co₂P, Zr₂Co, HfCo₂, FeGe, FeSi and Cr₃Si lay about 0.1 to 0.2 eV per atom above measured ones, but those of Pt's alloys with Cr or Fe (CrPt₃, FePt, FePt₃ and Fe₃Pt) lay about as far below.", "r²SCAN can give a metal moments that are too large, or that the real one lacks, and can choose the wrong order."], "values": {"formation_energy_eV_per_atom": 0.082, "energy_above_hull_meV_per_atom": 82, "cohesive_energy_eV_per_atom": 5.01, "band_gap_eV": 0.0, "states_at_fermi_level_per_eV_per_atom": 0.33, "unenhanced_sommerfeld_coefficient_mJ_per_K2_per_mol_of_atoms": 0.79, "density_g_per_cm3": 9.39, "volume_Å3_per_atom": 15.03, "magnetic_order": "antiferromagnetic", "kind_of_order_is_decided_in_this_method": true, "net_moment_μB_per_formula_unit": 0.0, "dimensions_of_bonding": 3, "is_polar": false, "nearest_neighbours_Å": {"Mo–Cr": 2.66, "Mo–Mo": 2.69}, "neighbours": {"Mo1": "14 Mo (8 at 2.69 to 2.73 and 6 at 3.12 to 3.14 Å)", "Mo2": "4 Cr (2 at 2.66 and 2 at 3.07 Å) and 10 Mo (6 at 2.69 to 2.73 and 4 at 3.12 to 3.14 Å)", "Cr": "8 Mo (4 at 2.66 and 4 at 3.07 Å) and 6 Cr (4 at 2.69 and 2 at 3.12 Å)"}, "lowest_mixture_of_other_formulas": [{"formula": "Mo", "share_of_atoms": 0.75}, {"formula": "Cr", "share_of_atoms": 0.25}], "energy_above_that_mixture_meV_per_atom": 82}, "structure": {"cell": {"a": 3.121, "b": 4.39, "c": 8.778}, "sites": [["Mo", "2a", 0, 0, 0], ["Mo", "4l", 0, 0.5, 0.2552], ["Cr", "2d", 0, 0, 0.5]], "relaxed_in": "r²SCAN", "before_relaxation": {"source": "a calculated one from the Alexandria database", "space_group": "Cmmm", "cell": {"a": 3.109, "b": 4.418, "c": 8.673}, "sites": [["Mo", "2a", 0, 0, 0], ["Mo", "4l", 0, 0.5, 0.2622], ["Cr", "2d", 0, 0, 0.5]]}}, "run_times": {"relaxation_and_ground_state": ["The learned potential PET-OMat, first guess at the structure, which DFT may not use (4 atoms): 6 s on 4 vCPUs (AMD EPYC).", "r²SCAN single point, 26 runs: from 4 s (4 atoms, 484 k-points, light settings) to 60 s (8 atoms, 242 k-points, spin-polarised, light settings) on 4 vCPUs, summing to 9.9 min.", "r²SCAN single point, 6 runs (spin-polarised): from 9 s (8 atoms, 288 k-points, light settings) to 48 s (16 atoms, 144 k-points, light settings) on 16 vCPUs (Intel Xeon), summing to 2.5 min.", "r²SCAN relaxation, 2 runs (4 atoms, 7 steps): 19 s (576 k-points) and 21 s (648 k-points) on 4 vCPUs (Intel Xeon).", "r²SCAN relaxation, 4 runs: from 21 s (8 atoms, 324 k-points, spin-polarised, 7 steps) to 57 s (8 atoms, 336 k-points, spin-polarised, 7 steps) on 16 vCPUs (Intel Xeon), summing to 2.1 min.", "r²SCAN single point with band energies (8 atoms, 704 k-points, bands at 318 k-points, spin-polarised): 25 s on 16 vCPUs (Intel Xeon).", "Together these used 2.1 vCPU-hours."]}}